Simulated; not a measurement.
{"formula": "NaLuCu2P2", "space_group": "P-3m1", "property": "orbital make-up of the electronic states", "method": {"name": "r²SCAN, with Löwdin's projections of the states", "program": "our DFT code", "known_error": "In our tests on 61 crystals, our DFT code and VASP agreed within 0.05 eV on a centre and 1 point on a share nine times in ten, but another choice of orbitals often changes a share by 10 to 60% of itself, and typically moves a centre by 0.1 eV, or by 0.3 for an early metal's d and 0.7 for a metal's p."}, "notes": ["Our DFT code projects the states on free atoms' orbitals, made orthogonal by Löwdin's method, and our own script averages over energy, so counts and shares are approximate.", "A shell's centre is the mean energy of the middle 80% of its filled states, over all its element's atoms, and its marks are the means around their 10% and 90% points. Its count includes its share of the bonds, so a formally empty shell has one too.", "Energies are from the Fermi level, and states are counted down to −12 eV, or −17 for Lu 5d and P 3p. A shell may have gaps between its marks, so its centre is a mean and needn't be a level. Weight in a distant band can pull a mark far out, and the centre too.", "Densities of states are of both spins, and are converged to about 5%, except beside narrow peaks and in dips. Those at the Fermi level are averaged over about 0.1 eV, so beside a steep edge they take in its tail.", "The rest of the states lies in shells that aren't named, such as most elements' outer s, or in no orbital, as between the atoms. Most metals' empty p shells aren't projected on, so their neighbours' counts and shares take in part of that weight.", "The d shell of Lu is wide enough to take in part of the neighbours' states, so its weight in the filled states and at the Fermi level can be too high.", "r²SCAN puts Lu's filled 4f levels too high, so their centre is too shallow.", "These states are calculated without spin–orbit coupling, which would split Lu 4f."], "structure": {"cell": {"a": 3.938, "c": 7.796}, "sites": [["Na", "1a", 0, 0, 0], ["Lu", "1b", 0, 0, 0.5], ["Cu", "2d", "1/3", "2/3", 0.2635], ["P", "2d", "1/3", "2/3", 0.7238]], "relaxed_in": "r²SCAN", "starting_structure": "a calculated one, made by putting other elements into a structure from the Materials Project or the Crystallography Open Database and relaxing it with the learned potential PET-OMat"}, "values": {"filled_shells": {"Lu 5d": {"electrons_per_atom": 2.3, "centre_eV": null, "lower_mark_eV": null, "upper_mark_eV": -1.3}, "Lu 4f": {"electrons_per_atom": 14.0, "centre_eV": -5.36, "lower_mark_eV": -5.4, "upper_mark_eV": -5.3}, "Cu 3d": {"electrons_per_atom": 9.7, "centre_eV": -3.71, "lower_mark_eV": -4.9, "upper_mark_eV": -2.3}, "P 3p": {"electrons_per_atom": 4.3, "centre_eV": -3.71, "lower_mark_eV": -6.0, "upper_mark_eV": -1.4}}, "states_at_the_fermi_level_per_eV_per_atom": 0.11, "mean_states_per_eV_per_atom_in_ranges_from_the_fermi_level": {"−1.5 to 0 eV": 0.24, "−0.3 to 0 eV": 0.083, "0 to 0.3 eV": 0.15, "0 to 1.5 eV": 0.2}, "shares_at_the_fermi_level_percent": {"Lu 5d": 40, "P 3p": 28, "Cu 3d": 12, "the rest": 19}, "states_at_the_fermi_level_per_eV_per_atom_of_its_element": {"Lu 5d": 0.27, "Lu 4f": 0.001, "Cu 3d": 0.041, "P 3p": 0.094}}, "ground_state": {"method": "r²SCAN", "program": "our DFT code", "energy_above_hull_meV_per_atom": 0, "magnetic_order": "none"}, "notes_on_the_results": {"notes": ["Part of Lu 5d lies far down, among the s bands, which pull its lower mark down to −10.6 eV, and can pull its centre too, which comes out at −4.21 eV, so neither is given as a value.", "Within 1.5 eV of the Fermi level the density of states, per eV and atom and averaged over about 0.1 eV, is highest (0.96) at the lower end of that range. Within 1.5 eV of the Fermi level it is lowest (0.055) at −0.35 eV."]}, "run_times": {"this_property": ["Our DFT code, r²SCAN single point with density of states (6 atoms, 500 k-points, 3,249-point k-mesh for the density of states): 16 s on 16 vCPUs (Intel Xeon)."]}}